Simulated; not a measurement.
{"formula": "Li2ZrTeO6", "space_group": "R3", "property": "lattice thermal conductivity", "of": {"temperature_K": 600}, "method": {"name": "the phonons' Boltzmann equation with three-phonon, four-phonon and isotope scattering, and wave-like tunnelling between branches, on forces from r²SCAN", "program": "The DFT code, phono3py 4.13 and FourPhonon 1.3, with our own scripts for the force constants", "known_error": "In our test of r²SCAN near 300 K on 7 crystals with such strongly damped phonons, it was typically a factor of 1.4 from the measured value, and mostly too low."}, "notes": ["The conductivity is a mean over directions, for the perfect lattice as it is at 0 K, whether or not that survives to this temperature.", "The force constants were fitted to the forces in 142 randomly displaced supercells, with Born charges found by perturbation theory with r²SCAN.", "The strongest bonds set the cubic forces' share, which says little of a loosely held atom.", "The carriers' medians are weighted by the heat that each mode carries, and that of the free path needn't be the product of the other two. These medians follow whichever modes still carry the heat, so more scattering can raise them.", "Branches are counted from the lowest at each wavevector.", "The phonons' mesh has 1,089 wavevectors, and a listed mode's share of the heat is that of all its equivalent wavevectors together. The modes nearest Γ also stand for the longer waves that the mesh misses, so their shares, and those of the lowest frequencies, depend on the mesh.", "Tunnelling between branches is in the conductivity, and is left out of the shares of the heat and of the medians.", "The grains' walls are taken to scatter every phonon. The values by axis within one grain have the bulk crystal's tunnelling.", "An element's sites are numbered in the order in which the structure lists them.", "Wavevectors q are in the reciprocal axes of the conventional cell.", "The values leave out spin–orbit coupling.", "The remaining notes are on the crystal's structure and ground state.", "The gap in r²SCAN is typically 20 to 30% too narrow, by our tests."], "caution": "Some of these results are doubtful; see the notes after them.", "values": {"conductivity_W_per_m_K": 3.7, "conductivity_by_axis_W_per_m_K": {"a": 3.7, "b": 3.7, "c": 3.8}, "isotopically_pure_conductivity_W_per_m_K": 3.7, "conductivity_in_100_nm_grains_W_per_m_K": 3.1, "conductivity_by_axis_within_one_100_nm_grain_W_per_m_K": {"a": 3.1, "b": 3.1, "c": 3.3}, "frequency_below_which_heat_is_carried_in_100_nm_grains_cm-1": {"50%": 97, "90%": 299}, "percent_of_heat_by_the_lowest_three_branches_in_100_nm_grains": 84, "lattice_thermal_diffusivity_mm2_per_s": 1.0, "isochoric_heat_capacity_MJ_per_m3_K": 3.55, "heat_carriers": {"median_free_path_nm": 13, "median_speed_km_per_s": 4.1, "median_lifetime_ps": 2.6, "percent_of_heat_capacity_that_carries_half_the_heat": 0.75}, "frequency_below_which_heat_is_carried_cm-1": {"50%": 83, "90%": 214}, "percent_of_heat_by_frequency_cm-1": {"0 to 50": 24, "50 to 100": 37, "100 to 150": 25, "150 to 200": 3, "200 to 250": 1, "250 to 300": 1, "300 to 350": 2, "350 to 400": 2, "over 400": 4}, "percent_of_heat_by_branch": {"1": 31, "2": 37, "3": 20, "4": 1, "5": 1, "6": 0, "7 to 30": 11}, "modes_that_carry_the_most_heat": [{"branch": 2, "at": "q = (1/11, 0, 0)", "equivalent_wavevectors": 6, "frequency_cm-1": 33, "speed_km_per_s": 5.4, "lifetime_ps": 18, "percent_of_heat": 6.2}, {"branch": 1, "at": "q = (1/11, 0, 0)", "equivalent_wavevectors": 6, "frequency_cm-1": 28, "speed_km_per_s": 4.6, "lifetime_ps": 24, "percent_of_heat": 5.8}, {"branch": 3, "at": "q = (1/11, 0, 0)", "equivalent_wavevectors": 6, "frequency_cm-1": 47, "speed_km_per_s": 7.1, "lifetime_ps": 7.0, "percent_of_heat": 4.0}, {"branch": 2, "at": "q = (1/11, 0, 1/3)", "equivalent_wavevectors": 6, "frequency_cm-1": 53, "speed_km_per_s": 5.1, "lifetime_ps": 8.8, "percent_of_heat": 2.7}, {"branch": 2, "at": "q = (0, 0, 1/3)", "equivalent_wavevectors": 2, "frequency_cm-1": 39, "speed_km_per_s": 4.7, "lifetime_ps": 15, "percent_of_heat": 1.8}, {"branch": 2, "at": "q = (1/11, 1/11, 0)", "equivalent_wavevectors": 6, "frequency_cm-1": 59, "speed_km_per_s": 5.0, "lifetime_ps": 6.9, "percent_of_heat": 1.6}, {"branch": 3, "at": "q = (0, 1/11, 1/3)", "equivalent_wavevectors": 6, "frequency_cm-1": 80, "speed_km_per_s": 7.2, "lifetime_ps": 2.6, "percent_of_heat": 1.6}, {"branch": 1, "at": "q = (0, 0, 1/3)", "equivalent_wavevectors": 2, "frequency_cm-1": 38, "speed_km_per_s": 4.6, "lifetime_ps": 13, "percent_of_heat": 1.5}], "heat_capacity_weighted_anharmonic_linewidth_percent_of_frequency": 5.2, "cubic_forces_at_classical_thermal_displacements_percent_of_harmonic": 20, "four_phonon_percent_of_heat_carrying_phonons_scattering": 15, "tunnelling_percent_of_conductivity": 20}, "structure": {"cell": {"a": 5.167, "c": 13.898}, "sites": [["Li", "3a", 0, 0, 0], ["Li", "3a", 0, 0, 0.5111], ["Zr", "3a", 0, 0, 0.7254], ["Te", "3a", 0, 0, 0.2211], ["O", "9b", 0.0359, 0.7083, 0.2951], ["O", "9b", 0.048, 0.3608, 0.8025]], "relaxed_in": "r²SCAN", "starting_structure": "a measured one from the Crystallography Open Database"}, "ground_state": {"method": "r²SCAN", "program": "dft", "energy_above_hull_meV_per_atom": 0, "magnetic_order": "none"}, "notes_on_the_results": {"notes": ["The conductivity would be 15% higher without four-phonon scattering, and unchanged in the relaxation-time approximation.", "Our own correction for the longest sound waves, which phono3py's mesh samples poorly, gives 10% of the conductivity.", "Tunnelling isn't calculated again for the mean values without four-phonon scattering, with one isotope of each element and in grains, but is held at 0.74 W/(m K).", "By the fitted force constants, the lowest optical mode at Γ is 179 cm⁻¹, moving the atoms mostly along c, with 79% of its kinetic energy on Li (76% on Li1) and 10% on O; and the lowest mode of the waves that double the cell, at q = (0, 1/2, 1), is 100 cm⁻¹, with 39% of its kinetic energy on Zr, 37% on Te and 20% on O (11% on O2).", "At 600 K its phonons are strongly damped. Heat then also shifts their frequencies, which is left out, and can change the value by a third or more.", "A separate calculation of its harmonic spectrum, by frozen waves, found no imaginary mode at its own wavevectors.", "The remaining notes are on the crystal's structure and ground state.", "The crystal's relaxation moved far from the starting structure."]}, "run_times": {"this_property": ["Drawing of randomly displaced supercells: 1 s on 4 vCPUs (AMD EPYC).", "r²SCAN single point, 144 runs: from 7 s (30 atoms, 9 k-points) to 24 s (50 atoms, 9 k-points) on 4 vCPUs (AMD EPYC), summing to 38 min.", "r²SCAN single point, 2 runs (50 atoms, 12 k-points): 12 to 17 s each on 16 vCPUs (AMD EPYC).", "r²SCAN DFPT permittivity and Born charges with their ground state (10 atoms, 98 k-points, further k-points of its own for the field's response): 10 s on 16 vCPUs (AMD EPYC).", "phono3py and FourPhonon, phonon Boltzmann transport with three-phonon scattering and randomly sampled four-phonon processes, after a fit of force constants to given forces (10 atoms, 1,089 three-phonon q-points): 4.2 min on 16 vCPUs (AMD EPYC).", "Together these used 3.9 vCPU-hours."]}}